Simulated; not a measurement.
{"formula": "C14H16MnN2O6", "space_group": "P2_1/c", "property": "band gap", "method": {"name": "HSE06, without phonons or spin–orbit coupling", "program": "dft", "known_error": "In our tests on eight chalcogenides of divalent manganese, HSE06 missed the measured gap by 0.3 eV on average, and was about 1 eV too narrow in the one oxide."}, "notes": ["Excitations within a partly filled d shell can absorb light far below this gap.", "The remaining notes are on the crystal's structure and ground state.", "r²SCAN+rVV10 can choose the wrong magnetic order, or give one to a crystal that really has none."], "caution": "The crystal's structure or ground state is in some doubt; see the notes after the results.", "values": {"band_gap_eV": 3.29, "gap_type": "direct", "valence_top_at": "Γ", "conduction_bottom_at": "Γ", "least_direct_gap_eV": 3.29}, "structure": {"cell": {"a": 9.916, "b": 10.128, "c": 6.993, "beta": 103.08}, "sites": [["N", "4e", 0.1586, 0.1596, 0.0854], ["H", "4e", 0.0162, 0.2038, 0.6355], ["H", "4e", 0.1754, 0.7252, 0.6237], ["H", "4e", 0.1856, 0.6246, 0.8], ["H", "4e", 0.3149, 0.0363, 0.0483], ["H", "4e", 0.4047, 0.0485, 0.5691], ["H", "4e", 0.412, 0.6663, 0.3187], ["H", "4e", 0.4181, 0.7046, 0.9881], ["H", "4e", 0.4731, 0.6357, 0.5717], ["Mn", "2a", 0, 0, 0], ["C", "4e", 0.1197, 0.217, 0.6124], ["C", "4e", 0.1566, 0.5278, 0.1362], ["C", "4e", 0.2055, 0.1091, 0.6076], ["C", "4e", 0.2879, 0.1389, 0.0646], ["C", "4e", 0.3373, 0.1319, 0.5767], ["C", "4e", 0.3831, 0.2395, 0.0616], ["C", "4e", 0.4728, 0.7079, 0.4556], ["O", "4e", 0.0671, 0.5433, 0.2359], ["O", "4e", 0.1629, 0.6313, 0.6565], ["O", "4e", 0.2101, 0.6209, 0.0581]], "relaxed_in": "r²SCAN+rVV10", "starting_structure": "a measured one from the Crystallography Open Database"}, "ground_state": {"method": "r²SCAN+rVV10", "program": "dft", "energy_above_hull_meV_per_atom": 142, "band_gap_eV": 1.65, "magnetic_order": "ferromagnetic", "kind_of_order_is_decided_in_this_method": false}, "notes_on_the_results": {"notes": ["Both edges belong to the majority spin.", "The remaining notes are on the crystal's structure and ground state.", "Its volume ends 5% smaller than in the measured structure from which it began. The calculation leaves out thermal and zero-point expansion.", "The magnetic order is undecided, since the lowest states are too close to rank with confidence."]}, "run_times": {"this_property": ["HSE06 single point with band energies (78 atoms, 12 k-points, bands at 6 k-points, spin-polarised): 70 s on 32 vCPUs (AMD EPYC)."]}}